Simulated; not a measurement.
{"formula": "CoMoPoO6", "space_group": "P2_12_12", "property": "orbital make-up of the electronic states", "method": {"name": "r²SCAN+U+rVV10 (U = 2.3 eV on Co and 2.7 eV on Mo), with Löwdin's projections of the states", "program": "our DFT code", "known_error": "In our tests on eleven compounds of Cr to Ni, VASP's U, which acts on other orbitals than our DFT code's, gave the d states 1 to 9 points more of the valence edge, in one made the lowest empty state another band's, and moved the d states' centre up by up to 0.4 eV and the anion's p down by up to 0.6 in the five where those were compared, while another choice of orbitals often changes a share by 10 to 60% of itself."}, "notes": ["Our DFT code projects the states on free atoms' orbitals, made orthogonal by Löwdin's method, and our own script averages over energy, so counts and shares are approximate.", "A shell's centre is the mean energy of the middle 80% of its filled states, over all its element's atoms, and its marks are the means around their 10% and 90% points. Its count includes its share of the bonds, so a formally empty shell has one too.", "What a shell has below the lowest energy that is counted, as in the 2s bands of N, O and F, is left out, so its count can be short.", "Energies are from the valence-band top, and states are counted down to −12 eV. A shell may have gaps between its marks, so its centre is a mean and needn't be a level. Weight in a distant band can pull a mark far out, and the centre too.", "The U lowers the filled states of the shell that it acts on and raises the empty ones, so these figures depend on its size.", "The shares of the highest filled and the lowest empty state are means over any states that are degenerate with them. Those within 0.3 eV can differ, since a flatter band nearby can outweigh that state.", "The rest of the states lies in shells that aren't named, such as most elements' outer s, or in no orbital, as between the atoms. Most metals' empty p shells aren't projected on, so their neighbours' counts and shares take in part of that weight.", "These states are calculated without spin–orbit coupling, which would split Po 6p.", "The remaining notes are on the crystal's structure and ground state.", "Nearly all the compounds of Po from which the hull is built are copies of like elements' compounds, so a missing competing phase is likelier than usual.", "In our tests on oxides, the gap in r²SCAN with a U missed measured ones by 0.5 eV on average, and was about as often too wide as too narrow.", "r²SCAN+U+rVV10 can choose the wrong magnetic order, or give one to a crystal that really has none."], "caution": "The crystal's structure or ground state is in some doubt; see the notes after the results.", "values": {"filled_shells": {"Co 3d": {"electrons_per_atom": 7.2, "centre_eV": -2.44, "lower_mark_eV": -4.9, "upper_mark_eV": -0.3}, "Mo 4d": {"electrons_per_atom": 3.4, "centre_eV": -5.04, "lower_mark_eV": -6.4, "upper_mark_eV": -3.1}, "Po 6p": {"electrons_per_atom": 1.7, "centre_eV": -4.8, "lower_mark_eV": -6.7, "upper_mark_eV": -1.7}, "O 2p": {"electrons_per_atom": 4.9, "centre_eV": -3.32, "lower_mark_eV": -5.9, "upper_mark_eV": -1.2}}, "shares_within_0.3_eV_of_the_valence_band_top_percent": {"Co 3d": 64, "O 2p": 32, "Po 6p": 1, "Mo 4d": 1, "the rest": 2}, "shares_within_0.3_eV_of_the_conduction_band_bottom_percent": {"Mo 4d": 50, "O 2p": 26, "Po 6p": 16, "Co 3d": 1, "the rest": 7}, "shares_of_the_highest_filled_state_percent": {"Co 3d": 55, "O 2p": 41, "Mo 4d": 1, "the rest": 3}, "shares_of_the_lowest_empty_state_percent": {"Mo 4d": 48, "O 2p": 23, "Po 6p": 21, "Co 3d": 1, "the rest": 7}}, "structure": {"cell": {"a": 5.109, "b": 5.3, "c": 8.596}, "sites": [["Co", "2a", 0, 0, 0.0213], ["Mo", "2b", 0, 0.5, 0.6935], ["Po", "2b", 0, 0.5, 0.2665], ["O", "4c", 0.1539, 0.7076, 0.5677], ["O", "4c", 0.2303, 0.3099, 0.1136], ["O", "4c", 0.246, 0.8213, 0.2042]], "relaxed_in": "r²SCAN+U+rVV10 (U = 2.3 eV on Co and 2.7 eV on Mo)", "starting_structure": "a guess, made by putting other elements into another crystal's structure, with its cell estimated from like compounds, by learned potentials and a fit to DFT's volumes"}, "ground_state": {"method": "r²SCAN+U+rVV10", "program": "our DFT code", "energy_above_hull_meV_per_atom": 32, "magnetic_order": "antiferromagnetic"}, "notes_on_the_results": {"notes": ["The remaining notes are on the crystal's structure and ground state.", "The electrons with a U may settle in several states, and this is the lowest that a search found in this cell."]}, "run_times": {"this_property": ["Our DFT code, r²SCAN+U+rVV10 single point with density of states (18 atoms, 75 k-points, 847-point k-mesh for the density of states, spin-polarised): 3.5 min on 16 vCPUs (Intel Xeon)."]}}